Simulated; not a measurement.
{"formula": "La2MgAu4Si3", "space_group": "P-4m2", "property": "orbital make-up of the electronic states", "method": {"name": "r²SCAN, with Löwdin's projections of the states", "program": "our DFT code", "known_error": "In our tests on 61 crystals, our DFT code and VASP agreed within 0.05 eV on a centre and 1 point on a share nine times in ten, but another choice of orbitals often changes a share by 10 to 60% of itself, and typically moves a centre by 0.1 eV, or by 0.3 for an early metal's d and 0.7 for a metal's p."}, "notes": ["Our DFT code projects the states on free atoms' orbitals, made orthogonal by Löwdin's method, and our own script averages over energy, so counts and shares are approximate.", "A shell's centre is the mean energy of the middle 80% of its filled states, over all its element's atoms, and its marks are the means around their 10% and 90% points. Its count includes its share of the bonds, so a formally empty shell has one too.", "Energies are from the Fermi level, and states are counted down to −12 eV, or −17 for La 5d and Si 3p. A shell may have gaps between its marks, so its centre is a mean and needn't be a level. Weight in a distant band can pull a mark far out, and the centre too.", "Densities of states are of both spins, and are converged to about 5%, except beside narrow peaks and in dips. Those at the Fermi level are averaged over about 0.1 eV, so beside a steep edge they take in its tail.", "The rest of the states lies in shells that aren't named, such as most elements' outer s, or in no orbital, as between the atoms. Most metals' empty p shells aren't projected on, so their neighbours' counts and shares take in part of that weight.", "The d shell of La is wide enough to take in part of the neighbours' states, so its weight in the filled states and at the Fermi level can be too high.", "The f shell of La is empty in the free atom, so its count is mixed in from other states, and its weight in the filled states and at the Fermi level depends much on the projection.", "These states are calculated without spin–orbit coupling, which would split Au 5d."], "structure": {"cell": {"a": 4.358, "c": 10.67}, "sites": [["La", "2g", 0, 0.5, 0.2627], ["Mg", "1a", 0, 0, 0], ["Au", "1c", 0.5, 0.5, 0.5], ["Au", "1d", 0, 0, 0.5], ["Au", "2g", 0, 0.5, 0.862], ["Si", "1b", 0.5, 0.5, 0], ["Si", "2g", 0, 0.5, 0.6319]], "relaxed_in": "r²SCAN", "starting_structure": "a calculated one from the Alexandria database"}, "values": {"filled_shells": {"La 5d": {"electrons_per_atom": 2.3, "centre_eV": -2.59, "lower_mark_eV": -7.5, "upper_mark_eV": -0.3}, "La 4f": {"electrons_per_atom": 0.2, "centre_eV": -2.08, "lower_mark_eV": -5.9, "upper_mark_eV": -0.2}, "Au 5d": {"electrons_per_atom": 9.6, "centre_eV": -5.48, "lower_mark_eV": -6.6, "upper_mark_eV": -3.8}, "Si 3p": {"electrons_per_atom": 3.2, "centre_eV": -3.37, "lower_mark_eV": -6.7, "upper_mark_eV": -0.7}}, "states_at_the_fermi_level_per_eV_per_atom": 0.35, "mean_states_per_eV_per_atom_in_ranges_from_the_fermi_level": {"−1.5 to 0 eV": 0.47, "−0.3 to 0 eV": 0.4, "0 to 0.3 eV": 0.31, "0 to 1.5 eV": 0.29}, "shares_at_the_fermi_level_percent": {"La 5d": 37, "Si 3p": 25, "Au 5d": 10, "La 4f": 5, "the rest": 23}, "states_at_the_fermi_level_per_eV_per_atom_of_its_element": {"La 5d": 0.65, "La 4f": 0.091, "Au 5d": 0.084, "Si 3p": 0.29}}, "ground_state": {"method": "r²SCAN", "program": "our DFT code", "energy_above_hull_meV_per_atom": 38, "magnetic_order": "none"}, "notes_on_the_results": {"notes": ["Within 1.5 eV of the Fermi level the density of states, per eV and atom and averaged over about 0.1 eV, is highest (0.57) at −1.15 eV. It stays above half of that from −2.73 to +0.62 eV, which reaches beyond those 1.5 eV. Within 1.5 eV of the Fermi level it is lowest (0.18) at +0.95 eV."]}, "run_times": {"this_property": ["Our DFT code, r²SCAN single point with density of states (10 atoms, 256 k-points, 1,350-point k-mesh for the density of states): 35 s on 16 vCPUs (Intel Xeon)."]}}